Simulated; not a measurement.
{"formula": "CoSn2", "space_group": "Cmce", "property": "electric field gradients and quadrupole couplings", "method": {"name": "r²SCAN", "program": "dft", "known_error": "In our tests on 74 crystals, none a known magnet or with a U, 83 quadrupole couplings lay typically 10% from the measured ones, but small ones can be far off, and in four salts with nearly degenerate d orbitals Fe's Mössbauer splittings were mostly 1.6 to 3 times too large."}, "notes": ["The gradients are for atoms at rest. Vzz is the tensor's principal value of largest size. A coupling is the size of eQVzz/h, for the isotope's tabulated quadrupole moment Q (Stone, IAEA, INDC(NDS)-0833, 2021). A site's number counts its element's sites in the structure's order.", "Spin–orbit coupling is left out, which can move the gradients at and beside Sn. In our tests it moved some heavy elements' by next to nothing, and Bi's in Bi₂Se₃ by over half.", "The gradients are those of the magnetic state, whose order, uneven filling of the orbitals or slight distortion can give a site a gradient or an asymmetry that the structure's symmetry forbids. Where it makes a site's atoms differ, the largest is given. An NQR line leaves out the hyperfine field of that order, which would split it.", "The remaining notes are on the crystal's structure and ground state.", "r²SCAN puts the magnetic metals Cr, Fe and Co too low in energy beside many of their compounds, so one that has been made can seem unstable, most of all where that element is among its competing phases. r²SCAN puts grey tin, the reference for Sn, about 0.1 eV per atom too far below white tin, the metal (against the real difference in Mehl et al., arXiv:2010.07168). So a metal's formation energy can be about 0.1 eV too high for each Sn atom, as our fit to measured intermetallics also finds, with a wide scatter. That changes its energy above the hull only where elemental Sn is a competing phase."], "caution": "Some of these results are doubtful; see the notes after them.", "structure": {"cell": {"a": 11.828, "b": 6.179, "c": 6.183}, "sites": [["Co", "8d", 0.1155, 0, 0], ["Sn", "8e", 0.25, 0.2452, 0.25], ["Sn", "8f", 0, 0.1664, 0.6671]], "relaxed_in": "r²SCAN", "starting_structure": "a calculated one from the Open Quantum Materials Database"}, "values": {"sites": {"Co": {"Vzz_1e21_V_per_m2": 0.8, "asymmetry": 0.93, "Vzz_axis": "along b", "isotope": "59Co", "quadrupole_coupling_size_MHz": 8.13, "highest_NQR_line_MHz": 1.58}, "Sn1": {"Vzz_1e21_V_per_m2": -4.36, "asymmetry": 0.08}, "Sn2": {"Vzz_1e21_V_per_m2": -12.8, "asymmetry": 0.1}}}, "ground_state": {"method": "r²SCAN", "program": "dft", "energy_above_hull_meV_per_atom": 70, "magnetic_order": "antiferromagnetic", "kind_of_order_is_decided_in_this_method": false}, "notes_on_the_results": {"notes": ["At Co, a coarser mesh of k-points changes the gradient by 14%.", "By Löwdin's projections, Co's d orbitals hold 8.08 electrons, and dxy + dx²−y² − (dxz + dyz)/2 − dz² is +0.01, with z along the axis of Vzz. These counts move charge from anions to cations, so they compare only between sites with like neighbours, and to about 0.03 electron. A positive imbalance makes Vzz more positive, but uneven p orbitals, which aren't counted, often outweigh it.", "At Sn1 and Sn2, a coarser mesh of k-points may change the gradient by up to a quarter, or by 0.04 × 10²¹ V/m² where it is small.", "Where the asymmetry is near 1, Vzz's sign and axis say little.", "The remaining notes are on the crystal's structure and ground state.", "Another structure of this formula, one built by analogy with a form of IrSn₂, in space group Fm-3m, lies 13 meV per atom below the crystal.", "The magnetic order is undecided, since the lowest states are too close to rank with confidence. DFT often gives a metal weak moments that the real one lacks, so this one's may not be real."]}, "run_times": {"this_property": ["r²SCAN single point with electric field gradients, 2 runs (12 atoms, spin-polarised): 66 s (448 k-points) and 2.5 min (972 k-points) on 16 vCPUs (AMD EPYC).", "r²SCAN single point (12 atoms, 448 k-points, spin-polarised): 84 s on 16 vCPUs (AMD EPYC).", "Together these used 81 vCPU-minutes."]}}